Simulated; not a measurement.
{"formula": "Pb3V2O8", "space_group": "C2", "property": "Pockels effect", "method": {"name": "r²SCAN perturbation theory for χ⁽²⁾, the Raman tensors, the Born charges and the vibrations at Γ, in a clamped cell at 0 K and at low optical frequency", "program": "The DFT code, with our own scripts for combining those by Veithen, Gonze and Ghosez's formula", "known_error": "In our tests on ten bulk crystals with gaps over 1.5 eV in r²SCAN, a main entry was typically 16% from the measured one and 0.6 to 1.3 times it, but three or four times off against films of AlN and GaN, and other entries were rougher."}, "notes": ["r is in Voigt's notation, with x along a, y along b and z normal to both. Symmetry gives the entries that aren't listed, and all change sign in the inverted crystal.", "Each largest value is over all polarisations of the light and directions of the field. The field's sense, which isn't given, is the one that makes r positive, and its parts' signs follow that.", "A field E changes the refractive index n by −n³rE/2.", "The electrons' and the ions' parts are given for the six largest entries only.", "Where a cation has a lone pair, as Pb, Bi and Sn can, r²SCAN can greatly overstate the polar distortion, as it did in PbTiO₃ and Sn₂P₂S₆.", "The values leave out spin–orbit coupling.", "The remaining notes are on the crystal's structure and ground state.", "In our tests on thirteen oxides of pentavalent V, the gap in r²SCAN was from 13% narrower than the measured one to 30% wider, and more often wider.", "With spin–orbit coupling a gap in r²SCAN is usually too narrow, so it needn't be nearer the real one than the gap without."], "structure": {"cell": {"a": 9.405, "b": 6.298, "c": 7.483, "beta": 116.19}, "sites": [["Pb", "2a", 0, 0, 0], ["Pb", "4c", 0.2244, 0.946, 0.6187], ["V", "4c", 0.0937, 0.5054, 0.7982], ["O", "4c", 0.026, 0.2868, 0.2933], ["O", "4c", 0.0381, 0.7097, 0.2335], ["O", "4c", 0.2045, 0.5603, 0.6733], ["O", "4c", 0.2249, 0.4579, 0.0392]], "relaxed_in": "r²SCAN", "starting_structure": "a calculated one from the Materials Project"}, "values": {"largest_r_pm_per_V": 6.7, "largest_n3r_pm_per_V": 74.3, "largest_n3r_over_the_permittivity_along_the_field_pm_per_V": 2.37, "of_the_largest_r": {"light_polarised": "at θ = 66° from z and φ = 136° from x", "field": "at θ = 74° from z and φ = 162° from x", "electrons_part_pm_per_V": 0.78, "ions_part_pm_per_V": 5.92, "clamped_permittivity_along_the_field": 38.7, "vibrations_that_give_most": [{"frequency_cm-1": 41, "part_pm_per_V": 3.57, "kinetic_energy": "86% on Pb and 10% on O"}, {"frequency_cm-1": 99, "part_pm_per_V": 1.11, "kinetic_energy": "45% on Pb, 35% on O and 21% on V"}, {"frequency_cm-1": 130, "part_pm_per_V": 1.01, "kinetic_energy": "53% on O, 24% on Pb and 23% on V"}]}, "of_the_largest_n3r": {"light_polarised": "at θ = 70° from z and φ = 143° from x", "field": "at θ = 76° from z and φ = 154° from x", "refractive_index": 2.24, "r_pm_per_V": 6.61, "electrons_part_pm_per_V": 0.79, "ions_part_pm_per_V": 5.83, "vibrations_that_give_most": [{"frequency_cm-1": 41, "part_pm_per_V": 3.19, "kinetic_energy": "86% on Pb and 10% on O"}, {"frequency_cm-1": 130, "part_pm_per_V": 0.97, "kinetic_energy": "53% on O, 24% on Pb and 23% on V"}]}, "of_the_largest_n3r_over_the_permittivity": {"light_polarised": "at θ = 71° from z and φ = 180° from x", "field": "along b", "refractive_index": 2.287, "r_pm_per_V": 5.58, "electrons_part_pm_per_V": 0.72, "ions_part_pm_per_V": 4.86, "clamped_permittivity_along_the_field": 28.2, "vibrations_that_give_most": [{"frequency_cm-1": 45, "part_pm_per_V": 2.19, "kinetic_energy": "80% on Pb and 14% on O"}, {"frequency_cm-1": 98, "part_pm_per_V": 1.74, "kinetic_energy": "44% on O, 37% on Pb and 19% on V"}]}, "r_pm_per_V": {"r61": -5.38, "r12": -4.62, "r22": 3.36, "r41": 3.23, "r52": 2.3, "r43": -2.18, "r63": 0.85, "r32": -0.34}, "electrons_parts_pm_per_V": {"r61": -0.7, "r12": -0.62, "r22": 0.73, "r41": 0.32, "r52": 0.28, "r43": 0.04}, "ions_parts_pm_per_V": {"r61": -4.68, "r12": -4.0, "r22": 2.63, "r41": 2.91, "r52": 2.02, "r43": -2.22}, "refractive_indices_for_light_polarised": {"along b": 2.17, "at θ = 16° from z and φ = 180° from x": 2.197, "at θ = 74° from z and φ = 0° from x": 2.337}}, "ground_state": {"method": "r²SCAN", "program": "dft", "energy_above_hull_meV_per_atom": 0, "magnetic_order": "none"}, "notes_on_the_results": {"notes": ["The electrons' response keeps r²SCAN's own gap, which is about 3.3 eV on its k-mesh, though a mesh can miss the band edges. The cell is clamped, as above its acoustic resonances, so the part that a piezoelectric strain adds is left out."]}, "run_times": {"this_property": ["r²SCAN DFPT Raman tensors and χ⁽²⁾ with their ground state (13 atoms, 3×3×3 k-mesh, 48-point k-mesh for the density and further k-points of its own for the field's response): 38 s on 16 vCPUs (AMD EPYC).", "r²SCAN DFPT Γ-point phonons, permittivity and Born charges with their ground state (13 atoms, 48 k-points, further k-points of its own for the field's response): 41 s on 16 vCPUs (Intel Xeon).", "r²SCAN DFPT Γ-point phonons with their ground state (13 atoms, 196 k-points): 59 s on 16 vCPUs (AMD EPYC).", "Together these used 37 vCPU-minutes."]}}